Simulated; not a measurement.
{"formula": "BaCa2Zn3", "space_group": "P4/mmm", "property": "orbital make-up of the electronic states", "method": {"name": "r²SCAN, with Löwdin's projections of the states", "program": "our DFT code", "known_error": "In our tests on 61 crystals, our DFT code and VASP agreed within 0.05 eV on a centre and 1 point on a share nine times in ten, but another choice of orbitals often changes a share by 10 to 60% of itself, and typically moves a centre by 0.1 eV, or by 0.3 for an early metal's d and 0.7 for a metal's p."}, "notes": ["Our DFT code projects the states on free atoms' orbitals, made orthogonal by Löwdin's method, and our own script averages over energy, so counts and shares are approximate.", "A shell's centre is the mean energy of the middle 80% of its filled states, over all its element's atoms, and its marks are the means around their 10% and 90% points. Its count includes its share of the bonds, so a formally empty shell has one too.", "In our tests against measurement (in arXiv:1505.05245 and arXiv:2007.11150), r²SCAN put the d states of Zn and Cd 1.6 to 3.2 eV too high.", "Energies are from the Fermi level, and states are counted down to −17 eV. A shell may have gaps between its marks, so its centre is a mean and needn't be a level. Weight in a distant band can pull a mark far out, and the centre too.", "Densities of states are of both spins, and are converged to about 5%, except beside narrow peaks and in dips. Those at the Fermi level are averaged over about 0.1 eV, so beside a steep edge they take in its tail.", "The empty d shells of Ba and Ca are projected on for the shares, and not for the counts.", "The d shells of Ba and Ca are wide enough to take in part of the neighbours' states, so their weight at the Fermi level can be too high.", "These states are calculated without spin–orbit coupling, which would split Ba 5p."], "caution": "Some of these results are doubtful; see the notes after them.", "values": {"filled_shells": {"Ba 5p": {"electrons_per_atom": 6.0, "centre_eV": -14.09, "lower_mark_eV": -14.6, "upper_mark_eV": -13.7}, "Zn 3d": {"electrons_per_atom": 10.0, "centre_eV": -7.18, "lower_mark_eV": -7.3, "upper_mark_eV": -7.1}}, "states_at_the_fermi_level_per_eV_per_atom": 0.71, "mean_states_per_eV_per_atom_in_ranges_from_the_fermi_level": {"−1.5 to 0 eV": 0.6, "−0.3 to 0 eV": 0.76, "0 to 0.3 eV": 0.66, "0 to 1.5 eV": 0.61}, "shares_at_the_fermi_level_percent": {"Ca 3d": 30, "Ba 5d": 21, "the rest": 49}, "states_at_the_fermi_level_per_eV_per_atom_of_its_element": {"Ba 5d": 0.9, "Ca 3d": 0.64, "Zn 3d": 0.005}}, "structure": {"cell": {"a": 3.804, "c": 11.253}, "sites": [["Ba", "1a", 0, 0, 0], ["Ca", "2g", 0, 0, 0.3442], ["Zn", "1d", 0.5, 0.5, 0.5], ["Zn", "2h", 0.5, 0.5, 0.2046]], "relaxed_in": "r²SCAN", "starting_structure": "a calculated one from the Alexandria database"}, "ground_state": {"method": "r²SCAN", "program": "our DFT code", "energy_above_hull_meV_per_atom": 53, "magnetic_order": "none"}, "notes_on_the_results": {"notes": ["Within 1.5 eV of the Fermi level the density of states, per eV and atom and averaged over about 0.1 eV, is highest (0.90) at −0.35 eV. Within 1.5 eV of the Fermi level it is lowest (0.20) at the lower end of that range.", "The rest of the states lies in shells that aren't named, such as most elements' outer s, or in no orbital, as between the atoms. At the Fermi level it is so large that the named shells are a poor description. Most metals' empty p shells aren't projected on, so their neighbours' counts and shares take in part of that weight."]}, "run_times": {"this_property": ["Our DFT code, r²SCAN single point with density of states, 2 runs (6 atoms, 324 k-points, 1,734-point k-mesh for the density of states): 31 to 32 s each on 4 vCPUs (AMD EPYC).", "Of these, the runs added for the analysis of the shells (methods run: r²SCAN) used 2.1 vCPU-minutes.", "Of these, the runs added for the analysis of the Fermi level (methods run: r²SCAN) used 2.1 vCPU-minutes.", "A calculation may also rest on runs that weren't added for it."]}}